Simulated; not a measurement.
{"formula": "La3Ga2AlO9", "space_group": "P-3m1", "property": "Seebeck coefficient against doping and temperature", "of": {"carriers": "electrons"}, "method": {"name": "Boltzmann equation at a constant relaxation time, on HSE06's bands with spin–orbit coupling, as our own script fitted them to its levels and r²SCAN's", "program": "The DFT code and BoltzTraP2 26.3.1", "known_error": "In our only tests with gaps over 1 eV in r²SCAN, on three oxides and TiCoSb, whose gaps reach 2.2 eV, it fell short of all 14 measured coefficients, typically by a third."}, "notes": ["BoltzTraP2 interpolated the bands from 284 k-points that symmetry leaves distinct, and misses further points near the edges by about 4 meV.", "Each mass is that of one parabolic band with as many electrons and the same conductivity or Seebeck coefficient.", "The values without an axis are for grains of all orientations side by side.", "While one sign of carrier conducts, the coefficient depends on how the relaxation time changes with energy, and not on its length. The second set of values has scattering in proportion to the density of states, which in doped crystals missed measurements by more, nearly always falling short, and sometimes had the wrong sign.", "The highest power factor is sought among the dopings of 10¹⁷ to 10²¹ per cm³ that give the coefficient the carriers' own sign, and leave the Fermi level within 0.5 eV of the gap.", "Doping only moves the Fermi level in the static crystal's bands, which is crude at 10²¹ per cm³. Phonon drag and polarons are left out, and whether the crystal can be so doped or so heated isn't calculated.", "The remaining notes are on the crystal's structure and ground state.", "The gap in r²SCAN is typically 20 to 30% too narrow, by our tests."], "structure": {"cell": {"a": 5.44, "c": 6.664}, "sites": [["La", "1a", 0, 0, 0], ["La", "2d", "1/3", "2/3", 0.3326], ["Ga", "2d", "1/3", "2/3", 0.8289], ["Al", "1b", 0, 0, 0.5], ["O", "3e", 0.5, 0, 0], ["O", "6i", 0.1635, 0.8365, 0.6626]], "relaxed_in": "r²SCAN", "starting_structure": "a calculated one from the Alexandria database"}, "values": {"net_doping_per_cm3": [1e+18, 1e+19, 1e+20, 1e+21], "seebeck_coefficient_microvolt_per_K": {"300 K": [-460, -265, -98, -18], "600 K": [-549, -352, -168, -46], "900 K": [-601, -404, -213, -76]}, "seebeck_coefficient_with_scattering_by_density_of_states_microvolt_per_K": {"300 K": [-411, -221, -66, 6], "600 K": [-501, -305, -127, -9], "900 K": [-551, -354, -167, -33]}, "seebeck_coefficient_by_axis_microvolt_per_K": {"a": {"300 K": [-460, -266, -99, -17], "600 K": [-549, -352, -168, -45], "900 K": [-601, -404, -212, -76]}, "c": {"300 K": [-458, -264, -96, -20], "600 K": [-548, -351, -167, -47], "900 K": [-602, -404, -214, -76]}}, "conductivity_over_relaxation_time_1e18_per_ohm_m_s": {"300 K": [0.058, 0.58, 5.6, 44], "600 K": [0.057, 0.56, 5.5, 44], "900 K": [0.055, 0.55, 5.4, 44]}, "conductivity_over_relaxation_time_by_axis_1e18_per_ohm_m_s": {"a": {"300 K": [0.058, 0.58, 5.7, 43], "600 K": [0.057, 0.56, 5.6, 43], "900 K": [0.055, 0.55, 5.4, 44]}, "c": {"300 K": [0.059, 0.58, 5.6, 46], "600 K": [0.056, 0.56, 5.5, 46], "900 K": [0.055, 0.55, 5.4, 46]}}, "fermi_level_above_the_conduction_band_bottom_eV": {"300 K": [-0.07, -0.01, 0.1, 0.44], "600 K": [-0.2, -0.08, 0.07, 0.43], "900 K": [-0.35, -0.17, 0.04, 0.41]}, "conductivity_mass_in_electron_masses": {"300 K": [0.49, 0.49, 0.5, 0.64], "600 K": [0.5, 0.5, 0.51, 0.64], "900 K": [0.51, 0.52, 0.52, 0.63]}, "seebeck_mass_in_electron_masses": {"300 K": [0.77, 0.77, 0.76, 0.61], "600 K": [0.77, 0.77, 0.77, 0.77], "900 K": [0.77, 0.77, 0.77, 0.88]}, "highest_power_factor_over_relaxation_time_1e10_W_per_m_K2_s": {"300 K": 5.7, "600 K": 16, "900 K": 28}, "doping_at_that_power_factor_per_cm3": {"300 K": 5e+19, "600 K": 2e+20, "900 K": 3e+20}, "seebeck_coefficient_at_that_power_factor_microvolt_per_K": {"300 K": -140, "600 K": -131, "900 K": -145}, "gap_of_these_bands_eV": 4.75}, "ground_state": {"method": "r²SCAN", "program": "dft", "energy_above_hull_meV_per_atom": 27, "magnetic_order": "none"}, "notes_on_the_results": {"notes": ["The bands are r²SCAN's, corrected by a fit to HSE06's own levels at 42 k-points. Near the edges the fit misses a point that is left out of it by about 4 meV, on average.", "The bands have a gap of 4.75 eV, against a gap of 3.92 eV in r²SCAN with spin–orbit coupling. HSE06 places f bands only roughly, so these results would be unreliable if the narrow f bands of La lay near a band edge, which this calculation doesn't tell.", "Within 0.3 eV of their bottom, the conduction bands have minima at Γ (one valley, shared by 2 bands)."]}, "run_times": {"this_property": ["r²SCAN+SOC single point with band energies, 8 runs (15 atoms, 72 k-points): from 5 s (bands at 11 k-points) to 35 s (bands at 100 k-points) on 16 vCPUs, summing to 2.9 min.", "Gaussian-process model of a hybrid's correction to the bands, 3 runs: 1 to 2 s each on 4 vCPUs (AMD EPYC), summing to 5 s.", "HSE06+SOC single point with band energies, 2 runs (15 atoms, 18 k-points, light settings): 3.6 min (bands at 16 k-points) and 4.0 min (bands at 20 k-points) on 16 vCPUs (Intel Xeon).", "BoltzTraP2, band interpolation and Boltzmann transport (15 atoms, 14 bands, 284 irreducible k-points): 4 s on 4 vCPUs (AMD EPYC).", "BoltzTraP2, band interpolation and search for valleys (15 atoms, 14 bands, 284 irreducible k-points): 2 s on 4 vCPUs (AMD EPYC).", "Together these used 2.8 vCPU-hours."]}}